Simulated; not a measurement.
{"formula": "Na5AuSb2", "space_group": "R-3m", "property": "electric field gradients and quadrupole couplings", "method": {"name": "r²SCAN+rVV10", "program": "dft", "known_error": "These runs use's own PAW data, which differ from the ground state's."}, "notes": ["The gradients are for atoms at rest. Vzz is the tensor's principal value of largest size. A coupling is the size of eQVzz/h, for the isotope's tabulated quadrupole moment Q (Stone, IAEA, INDC(NDS)-0833, 2021). A site's number counts its element's sites in the structure's order.", "Spin–orbit coupling is left out, which can move the gradients at and beside Au and Sb. In our tests it moved some heavy elements' by next to nothing, and Bi's in Bi₂Se₃ by over half.", "The remaining notes are on the crystal's structure and ground state.", "Without spin–orbit coupling, a narrow gap in r²SCAN+rVV10 of a compound of Sb, Te, Hg or Tl can be too wide as well as too narrow.", "With spin–orbit coupling a gap in r²SCAN+rVV10 is usually too narrow, so it needn't be nearer the real one than the gap without."], "values": {"sites": {"Na1": {"Vzz_1e21_V_per_m2": 0.057, "asymmetry": 0.0, "isotope": "23Na", "quadrupole_coupling_size_MHz": 0.144, "highest_NQR_line_MHz": 0.072}, "Na2": {"Vzz_1e21_V_per_m2": 0.95, "asymmetry": 0.0, "isotope": "23Na", "quadrupole_coupling_size_MHz": 2.38, "highest_NQR_line_MHz": 1.19}, "Na3": {"Vzz_1e21_V_per_m2": 1.18, "asymmetry": 0.0, "isotope": "23Na", "quadrupole_coupling_size_MHz": 2.96, "highest_NQR_line_MHz": 1.48}, "Au": {"Vzz_1e21_V_per_m2": -52.4, "asymmetry": 0.0, "Vzz_axis": "along c (towards a neighbouring Sb)", "isotope": "197Au", "quadrupole_coupling_size_MHz": 693, "highest_NQR_line_MHz": 346}, "Sb": {"Vzz_1e21_V_per_m2": 12.6, "asymmetry": 0.0, "isotope": "121Sb", "quadrupole_coupling_size_MHz": 166, "highest_NQR_line_MHz": 49.8}}}, "structure": {"cell": {"a": 5.249, "c": 26.983}, "sites": [["Na", "3a", 0, 0, 0], ["Na", "6c", 0, 0, 0.1248], ["Na", "6c", 0, 0, 0.2815], ["Au", "3b", 0, 0, 0.5], ["Sb", "6c", 0, 0, 0.4028]], "relaxed_in": "r²SCAN+rVV10", "starting_structure": "a calculated one from the Open Quantum Materials Database"}, "ground_state": {"method": "r²SCAN+rVV10", "program": "dft", "energy_above_hull_meV_per_atom": 11, "magnetic_order": "none"}, "notes_on_the_results": {"notes": ["By Löwdin's projections in the DFT code, Au's d orbitals hold 9.78 electrons, and dxy + dx²−y² − (dxz + dyz)/2 − dz² is +0.15, with z along the axis of Vzz. These counts move charge from anions to cations, so they compare only between sites with like neighbours, and to about 0.03 electron. A positive imbalance makes Vzz more positive, but uneven p orbitals, which aren't counted, often outweigh it.", "The gradient at Au is less sure than the known error says. Those of linear gold(I) were 11 to 38% too small, and those of square-planar gold(III) up to 1.9 mm/s off, most of all where the measured one is near zero."]}, "run_times": {"this_property": ["r²SCAN+rVV10 single point with electric field gradients (8 atoms, 196 k-points): 20 s on 4 vCPUs (Intel Xeon).", "r²SCAN+rVV10 single point (8 atoms, 196 k-points): 27 s on 4 vCPUs (Intel Xeon).", "Together these used 3.1 vCPU-minutes."]}}